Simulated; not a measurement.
{"formula": "HoRuGe", "space_group": "Pnma", "property": "Mössbauer parameters", "of": {"nucleus": "99Ru"}, "method": {"name": "r²SCAN", "program": "our DFT code", "known_error": "In our tests its isomer shifts missed 11 measured ones by 0.06 mm/s on average, of a range of 1.9."}, "notes": ["The parameters are for atoms at rest. Velocities are for the γ ray of 89.4 keV. The coupling is eQVzz, for the excited level's tabulated quadrupole moment Q of +231 mb (Stone, IAEA, INDC(NDS)-0833, 2021).", "The isomer shift is against Ru metal, from the density at the nucleus by a straight line that is fitted to the measured shifts of 11 sites. Four of those are complex ions, which we calculated in salts of our own choice. We haven't compared this nucleus's calculated couplings with measured ones. Any hyperfine field from the 4f moments of Ho is left out.", "The remaining notes are on the crystal's structure and ground state.", "A real form can lie above another if it is made at high pressure or temperature. DFT can also misrank two forms, as r²SCAN puts rutile above anatase, and hcp Co above bcc.", "Ho is calculated as trivalent, with its 4f electrons held in the core, so their moment and levels are left out. Its PAW file is pslibrary's, regenerated with an added f projector that was set by agreement with VASP."], "caution": "The crystal's structure or ground state is in some doubt; see the notes after the results.", "structure": {"cell": {"a": 6.987, "b": 4.396, "c": 7.16}, "sites": [["Ho", "4c", 0.0151, 0.25, 0.1923], ["Ru", "4c", 0.3459, 0.25, 0.9363], ["Ge", "4c", 0.2026, 0.25, 0.6062]], "relaxed_in": "r²SCAN", "starting_structure": "a calculated one from the Materials Project"}, "values": {"sites": {"Ru": {"isomer_shift_mm_per_s": -0.36, "quadrupole_coupling_mm_per_s": 0.48, "Vzz_1e21_V_per_m2": 6.25, "asymmetry": 0.2, "Vzz_axis": "at 14° to its shortest bond (to Ge)"}}}, "ground_state": {"method": "r²SCAN", "program": "our DFT code", "energy_above_hull_meV_per_atom": 49, "magnetic_order_without_4f_moments": "none"}, "notes_on_the_results": {"notes": ["By Löwdin's projections, Ru's d orbitals hold 7.51 electrons, and dxy + dx²−y² − (dxz + dyz)/2 − dz² is +0.08, with z along the axis of Vzz. These counts move charge from anions to cations, so they compare only between sites with like neighbours, and to about 0.03 electron. A positive imbalance makes Vzz more positive, but uneven p orbitals, which aren't counted, often outweigh it.", "The remaining notes are on the crystal's structure and ground state.", "The crystal lies 49 meV per atom above another structure of this formula, one from Alexandria in space group I4/mmm."]}, "run_times": {"this_property": ["Our DFT code, r²SCAN single point with electric field gradients (12 atoms, 882 k-points): 20 s on 16 vCPUs (AMD EPYC).", "Our DFT code, r²SCAN single point with electric field gradients (12 atoms, 400 k-points): 31 s on 4 vCPUs (AMD EPYC).", "Our DFT code, r²SCAN single point (12 atoms, 400 k-points): 67 s on 4 vCPUs (AMD EPYC).", "Together these used 12 vCPU-minutes."]}}